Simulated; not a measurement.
{"formula": "Al4CO4", "space_group": "Cmc2_1", "property": "point defect", "of": {"defect": "O on C's site"}, "method": {"name": "r²SCAN supercell at one k-point, searched from several starting structures in PBEsol, relaxed in VASP, given its energies by single points in our DFT code, corrected for its size, and set against HSE06's band edges", "program": "VASP 6.6.1 for the supercells' structures, with our DFT code for their energies, our DFT code for the band edges and the permittivity, and pydefect 0.10.1 for the correction", "known_error": "This sort of defect wasn't checked systematically, but donors' levels deeper than 0.1 eV were 0.4 eV from measured ones on average, and anion vacancies' 0.6 eV; formation energies were 0.5 eV off for Schottky and Frenkel pairs, nearly all in halides, and a like calculation of neutral oxygen vacancies was 0.8 eV off. All those tests but the oxygen vacancies' had VASP's energies for the supercells, and not our DFT code's. The cells weren't relaxed again in our DFT code, which would usually change the energies only slightly. A capture's relaxation and emission peak are more sensitive to that."}, "notes": ["Charges from +2 to −2 were calculated, in a supercell of 72 atoms whose images lie 10.3 Å apart. There, at one mean-value k-point, away from Γ, VASP relaxed 18 defect structures with PBEsol, and then, with r²SCAN, the best at each charge that the defect held. A relaxation stops, often at its first step in the second functional, once it is predicted to gain under 4 meV more in the first or 8 meV in the second, and that gain is counted. One that runs out of steps may have up to 50 meV left. The size correction (after Kumagai and Oba) uses a static permittivity of 5.7 to 6.3 by axis.", "The remaining notes are on the crystal's structure and ground state.", "The gap in r²SCAN is typically 20 to 30% too narrow, by our tests."], "caution": "Some of these results are doubtful; see the notes after them.", "structure": {"cell": {"a": 5.738, "b": 8.539, "c": 9.095}, "sites": [["Al", "4a", 0, 0.0619, 0], ["Al", "4a", 0, 0.3986, 0.0804], ["Al", "8b", 0.2288, 0.3359, 0.7904], ["C", "4a", 0, 0.1952, 0.1747], ["O", "4a", 0, 0.1952, 0.8448], ["O", "4a", 0, 0.4418, 0.7008], ["O", "8b", 0.2449, 0.0652, 0.4661]], "relaxed_in": "r²SCAN", "starting_structure": "a measured one from the Crystallography Open Database"}, "values": {"host_band_gap_eV": 5.18, "stable_charges": [2, 1, 0, -1], "transition_levels": [{"charges": "+2/+1", "above_valence_band_eV": 3.02, "below_conduction_band_eV": 2.17}, {"charges": "+1/0", "above_valence_band_eV": 3.04, "below_conduction_band_eV": 2.15}, {"charges": "0/-1", "above_valence_band_eV": 4.96, "below_conduction_band_eV": 0.23}], "formation_energy_with_fermi_level_at_valence_band_top_eV": {"+2": -3.12, "+1": -0.1, "0": 2.94, "-1": 7.89, "-2": 13.8}, "formation_energy_with_fermi_level_in_mid_gap_eV": 2.06, "growth_for_these_energies": {"favours_the_defect": "most", "chemical_potentials_from_elements_at_0_K_eV": {"O": -5.51, "C": -0.53}, "in_equilibrium_with": ["elemental Al", "solid Al₂O₃ from the Materials Project"]}, "opposite_growth": {"chemical_potentials_from_elements_at_0_K_eV": {"O": -5.26, "C": 0.0}, "in_equilibrium_with": ["elemental C", "solid Al₄C₃ from the Materials Project"], "adds_to_formation_energy_eV": 0.28}, "unpaired_electrons": {"+2": 0, "+1": 1, "0": 0, "-1": 1}, "capture_of_a_carrier": {"charge_before": 1, "captures": "hole", "zero_phonon_line_eV": 3.02, "relaxation_energy_eV": 1.73, "mean_phonon_energy_meV": 67, "huang_rhys_factor": 26.1, "classical_barrier_to_nonradiative_capture_eV": 0.24, "emission_peak_if_radiative_eV": 1.28, "emission_width_at_300_K_eV": 0.86}}, "ground_state": {"method": "r²SCAN", "program": "our DFT code", "energy_above_hull_meV_per_atom": 0, "magnetic_order": "none"}, "notes_on_the_results": {"notes": ["Aligned by the mean electrostatic potential, HSE06's valence-band top lies 0.62 eV below r²SCAN's, and its conduction-band bottom 0.22 eV above r²SCAN's, whose gap is 4.35 eV with the supercell's settings. Unless it is said below, a deep level stays put while those edges move, so its depth changes by that edge's shift.", "The formation energies and levels are from single points in our DFT code with r²SCAN, at the same k-point, on the structures that VASP relaxed: the perfect cell's and the defect's at charges of +2, +1, 0, −1 and −2. The elements' energies are our DFT code's too, as the chemical potentials are. The structures, the spins, the orbitals that decide which states count and the relaxation that follows a capture are VASP's. So are r²SCAN's own gap and band edges above, and the energy by which the perfect crystal traps a carrier, which therefore compares only roughly with the energies here.", "At a charge of +2, it has 4 Al at 1.91 to 2.11 Å, where C had 4 Al at 1.90 to 1.96 Å. At a charge of +1, with one unpaired electron and 57% of the atoms' spin on one O and two Al, it has 4 Al at 1.89 to 2.04 Å, where C had 4 Al at 1.90 to 1.96 Å, and lies 0.3 Å off the site. At a charge of 0, it has 3 Al at 1.77 to 1.88 Å, where C had 4 Al at 1.90 to 1.96 Å, and lies 1.1 Å off the site. At a charge of −1, with one unpaired electron and 44% of the atoms' spin on two Al, it has 3 Al at 1.75 to 1.91 Å, where C had 4 Al at 1.90 to 1.96 Å, and lies 1.1 Å off the site.", "At a charge of +1 the defect can capture a hole from the valence-band top, which frees 3.02 eV. The atoms then move, by 2.4 amu^½ Å in mass-weighted distance, and give 1.73 eV to phonons, so the emission peaks at 1.28 eV. Of that relaxation, 0.32 eV is the correction for the cell's size, mostly for the ions' polarisation beyond it. The motion and its forces are only those within the cell. By the forces that set off that motion, the phonons' mean energy is 67 meV, and so the Huang–Rhys factor is 26. That makes the band 0.80 eV wide at half its height in the cold, and 0.86 eV at 300 K. The two states' parabolas cross 0.24 eV up, which is the classical barrier to capture without light. Any error in HSE06's gap passes into these energies. Stiff modes rule the phonons' mean energy, so the Huang–Rhys factor is a lower bound. The hole is taken from its band's edge, though by this method it first traps itself in this crystal, by 0.84 eV, which would lower the zero-phonon line by as much. In our tests in GaN, this method's emission peaks were 0.15 to 0.9 eV too low.", "O₂ is taken as no richer than at 1000 K and 1 bar, and all else is at 0 K. With the Fermi level less than 1.56 eV above the valence-band top its energy is below zero, so it would form until it had pushed the Fermi level back.", "The charge +1 is stable by only 0.01 eV, which is within this method's error, so it may not be stable at all. Only the nearest neighbours are listed, so longer bonds may be left out. HSE06 often makes so wide a gap too narrow, by a few tenths of an eV or, in the widest, by over 2 eV, so levels may lie further from one edge or both than is given, and one just inside the true gap may be missed. The edges' error also passes into the formation energies of charged states, and of those with a shallow or localised carrier."]}, "run_times": {"this_property": ["Our DFT code, r²SCAN single point, 7 runs: from 18 s (72 atoms, 1 k-point, charged cell) to 54 s (72 atoms, 1 k-point, spin-polarised, charged cell) on 4 vCPUs (Intel Xeon), summing to 3.6 min.", "Our DFT code, HSE06 single point with band energies (18 atoms, 32 k-points, bands at 2 k-points): 55 s on 16 vCPUs (Intel Xeon).", "Our DFT code, r²SCAN single point with band energies (18 atoms, 108 k-points, bands at 4 k-points): 9 s on 4 vCPUs (AMD EPYC).", "Our DFT code, r²SCAN DFPT Γ-point phonons, permittivity and Born charges with their ground state (18 atoms, 48 k-points, further k-points of its own for the field's response): 18 s on 16 vCPUs (AMD EPYC).", "pydefect, finite-size charge corrections, 19 runs: 2 to 3 s each on 4 vCPUs (AMD EPYC), summing to 51 s.", "Its runs, timed or not, include those on the perfect crystal, and any on an element, but not those behind its hull of competing phases."]}}